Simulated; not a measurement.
{"material": "amorphous Ta₂O₅ on monolayer MoTe₂", "family": "amorphous insulators on monolayer channels", "design": {"channel": "MoTe2", "host": "Ta", "guest": null, "share": 0.1, "nitrogen": 0}, "what": "one periodic stack of amorphous Ta₂O₅ and monolayer MoTe₂, with two interfaces", "formula": "Mo12Ta38H8O99Te24", "method": "A stack is periodic, with one perfect trigonal prismatic sheet of 12 formula units between the two faces of a film of the insulator. The film was melted and quenched alone by the learned potential PET-MAD, with every mass set to 25 u, and four hydrogens on each face, which extra anions balance (two H₂O in an oxide). Restraints kept it within 21 Å, the anions apart, and each hydrogen on an anion near its face. That potential, with D3's dispersion, laid the sheet on the film and set the stack's height. Then r²SCAN+rVV10 relaxed its atoms for up to about eight steps at Γ, and r²SCAN at one other k-point lined up the sheet and the film's middle by the potentials at their atoms. The insulator's edges are medians over 6 cells of the glass alone, which PET-MAD quenched and r²SCAN relaxed. They are from PBE0 with 1/ε∞ of exact exchange, in one snapshot of PET-MAD's zero-point and 300 K vibrations. The sheet is cut from the 2H crystal, as r²SCAN+rVV10 relaxes that. Its edges are the free sheet's in HSE06, each moved as spin–orbit coupling moves r²SCAN's. The code is our DFT code, but for the crystal, the spin–orbit shifts and the glass's ε∞, which are VASP's.", "check_against_measurements": {"summary": "This method failed its check, against 20 barriers for holes by photoemission on MoS₂ and WS₂ of one or more layers. A change of insulator was 1.31 eV off (root mean square), where 0.5 was allowed and predicting no change gives 1.28. The values were 1.0 eV off, and the worst, one each of TiO₂ and ZnO, 2.5 eV. Three changes of channel on silica were 0.95 eV off, against 0.57. Six conduction edges by internal photoemission were from 0.4 eV too low to 1.4 eV too high. These figures are from before hydrogen was tethered to the anions in the melt. The channel's gap, which the barrier for electrons subtracts, is unchecked, as are the density, the permittivity and the bonds.", "properties": {}}, "caveats": ["The barriers rest on the dipoles of the film's faces, which the potential and the assumed amount of hydrogen set, and the standard errors leave that out. The potential feels no long-range field, and nothing keeps a film unpolarised. So a stack's barriers are for the film's middle, between faces whose own can differ by 2 eV. An insulator that is grown on a sheet may meet it quite differently, and its screening of the sheet's gap isn't included.", "A stack has a gap if r²SCAN gives it over 0.3 eV at its one k-point. The others are averaged in, and the mean is unsound if they are the majority.", "By our own rule, a cell is partly crystallised if its cations' strongest Bragg peak is over half a perfect crystal's. Glassy ones have 0.15 to 0.4 of it, and some lie between.", "The hybrid's gaps of these glasses can miss those of real films by about 2 eV either way. Silica's is 9.9 eV against a measured 8.9 (Afanas'ev and Stesmans, 2000).", "The quick quench leaves defects in some films, such as molecules of water, or silicon with under four anions."], "this_stack": {"electron_barrier_ev": 0.235, "hole_barrier_ev": 4.071, "r2scan_gap_at_one_k_point_ev": 0.936}, "mean_of_all_stacks": {"electron_barrier_ev": 0.472, "hole_barrier_ev": 3.834, "percent_with_a_gap": 100.0}, "partly_crystallised": false, "strongest_bragg_peak_of_the_cations": 0.271, "closest_pair_across_without_hydrogen": {"atoms": "Te–O", "angstrom": 3.04}, "hydrogens_on_no_anion": 0, "quench_ps": 14.7, "structure_from_learned_potential": {"lattice_angstrom": [[12.271, 0.0, 0.0], [-6.135, 10.627, 0.0], [0.0, 0.0, 27.25]], "sites_fractional": [["Mo", 0.1305, 0.6451, 0.0636], ["Te", 0.8002, 0.3129, 0.999], ["Te", 0.7981, 0.3117, 0.1307], ["Mo", 0.2987, 0.9798, 0.0629], ["Te", 0.9637, 0.6448, 0.9981], ["Te", 0.9666, 0.6469, 0.1304], ["Mo", 0.1332, 0.1462, 0.0645], ["Te", 0.7966, 0.8099, 0.9992], ["Te", 0.7999, 0.8123, 0.131], ["Mo", 0.3013, 0.4801, 0.0652], ["Te", 0.9658, 0.1451, 0.9988], ["Te", 0.966, 0.1445, 0.1308], ["Mo", 0.4655, 0.8115, 0.064], ["Te", 0.1317, 0.4755, 0.9997], ["Te", 0.1335, 0.4807, 0.1304], ["Mo", 0.4674, 0.3131, 0.0648], ["Te", 0.1315, 0.98, 0.9978], ["Te", 0.1341, 0.9792, 0.1295], ["Mo", 0.6317, 0.6451, 0.0654], ["Te", 0.3006, 0.313, 0.9988], ["Te", 0.3006, 0.3127, 0.1307], ["Mo", 0.7997, 0.9785, 0.0646], ["Te", 0.4667, 0.6448, 0.9984], ["Te", 0.4663, 0.6478, 0.1313], ["Mo", 0.6327, 0.1453, 0.0642], ["Te", 0.2985, 0.8114, 0.9977], ["Te", 0.2965, 0.8126, 0.1281], ["Mo", 0.7989, 0.4797, 0.065], ["Te", 0.4675, 0.1474, 0.9979], ["Te", 0.4652, 0.1439, 0.1301], ["Mo", 0.9658, 0.8126, 0.0642], ["Te", 0.633, 0.48, 0.9988], ["Te", 0.6327, 0.4793, 0.1314], ["Mo", 0.9653, 0.3111, 0.0655], ["Te", 0.6336, 0.9787, 0.9984], ["Te", 0.632, 0.9781, 0.1299], ["O", 0.2888, 0.8145, 0.4619], ["Ta", 0.0801, 0.2736, 0.8177], ["Ta", 0.3793, 0.9374, 0.3432], ["O", 0.6987, 0.2729, 0.7369], ["O", 0.9474, 0.7177, 0.4372], ["Ta", 0.5068, 0.2503, 0.5826], ["Ta", 0.3052, 0.9255, 0.5236], ["O", 0.5591, 0.3774, 0.7101], ["Ta", 0.9923, 0.2251, 0.4994], ["O", 0.7377, 0.8518, 0.8221], ["O", 0.1119, 0.4035, 0.4898], ["O", 0.4078, 0.494, 0.682], ["O", 0.0438, 0.9267, 0.2461], ["O", 0.7199, 0.0907, 0.6199], ["O", 0.4336, 0.8599, 0.3931], ["O", 0.9522, 0.7934, 0.3404], ["Ta", 0.7807, 0.6062, 0.4805], ["O", 0.9082, 0.692, 0.5351], ["O", 0.2973, 0.0658, 0.8482], ["O", 0.3792, 0.4504, 0.4788], ["O", 0.156, 0.4057, 0.6413], ["Ta", 0.5733, 0.5298, 0.7057], ["O", 0.2018, 0.5906, 0.8886], ["Ta", 0.384, 0.4486, 0.4064], ["O", 0.6368, 0.8507, 0.2854], ["O", 0.8664, 0.2738, 0.4784], ["Ta", 0.8127, 0.0614, 0.6648], ["O", 0.0129, 0.6411, 0.6251], ["O", 0.4407, 0.8285, 0.2075], ["O", 0.1139, 0.19, 0.5328], ["O", 0.73, 0.6043, 0.4153], ["O", 0.2916, 0.4005, 0.5784], ["O", 0.8553, 0.1808, 0.7162], ["O", 0.9676, 0.1006, 0.8268], ["O", 0.2349, 0.8942, 0.6732], ["O", 0.279, 0.9762, 0.296], ["O", 0.7195, 0.7818, 0.3592], ["Ta", 0.2181, 0.8977, 0.8402], ["Ta", 0.7284, 0.2845, 0.4973], ["Ta", 0.8886, 0.643, 0.767], ["O", 0.3878, 0.0563, 0.4784], ["O", 0.4812, 0.1851, 0.6501], ["O", 0.5147, 0.9767, 0.3025], ["O", 0.0253, 0.7535, 0.7307], ["O", 0.4428, 0.7171, 0.8287], ["O", 0.0271, 0.1865, 0.435], ["O", 0.2481, 0.1287, 0.4327], ["Ta", 0.8733, 0.3381, 0.7366], ["O", 0.4631, 0.349, 0.4164], ["O", 0.5495, 0.594, 0.7667], ["O", 0.2503, 0.9331, 0.7703], ["O", 0.6695, 0.6196, 0.2693], ["O", 0.4295, 0.0995, 0.3758], ["O", 0.7775, 0.8923, 0.6493], ["O", 0.4995, 0.033, 0.7212], ["O", 0.0814, 0.6071, 0.4527], ["O", 0.204, 0.1515, 0.6181], ["Ta", 0.0846, 0.5264, 0.6375], ["O", 0.6656, 0.9513, 0.7111], ["Ta", 0.1184, 0.1264, 0.3997], ["O", 0.9717, 0.3214, 0.789], ["O", 0.9834, 0.1297, 0.6439], ["Ta", 0.1426, 0.5629, 0.5083], ["O", 0.9765, 0.9586, 0.4096], ["Ta", 0.4539, 0.4455, 0.5378], ["O", 0.0526, 0.4983, 0.5688], ["O", 0.9337, 0.9106, 0.8996], ["Ta", 0.499, 0.8794, 0.694], ["O", 0.6108, 0.2442, 0.4483], ["O", 0.1638, 0.7341, 0.5436], ["O", 0.1217, 0.0655, 0.3339], ["Ta", 0.7327, 0.8731, 0.5082], ["O", 0.4721, 0.9295, 0.6334], ["O", 0.8511, 0.0396, 0.5061], ["O", 0.6707, 0.3122, 0.5628], ["O", 0.4445, 0.6478, 0.2769], ["O", 0.3037, 0.7727, 0.305], ["Ta", 0.1122, 0.2463, 0.598], ["O", 0.507, 0.7371, 0.6572], ["Ta", 0.5655, 0.996, 0.5726], ["Ta", 0.1231, 0.7811, 0.4375], ["O", 0.4414, 0.0682, 0.567], ["Ta", 0.5934, 0.6665, 0.3105], ["O", 0.1657, 0.0552, 0.7112], ["Ta", 0.4546, 0.8068, 0.2704], ["O", 0.6596, 0.6247, 0.649], ["O", 0.7998, 0.4652, 0.4865], ["Ta", 0.652, 0.7546, 0.6155], ["O", 0.1483, 0.8965, 0.4868], ["O", 0.2352, 0.3165, 0.3831], ["O", 0.4945, 0.5277, 0.3535], ["O", 0.3845, 0.6158, 0.4142], ["O", 0.109, 0.3207, 0.884], ["O", 0.4043, 0.1832, 0.7607], ["O", 0.502, 0.394, 0.6021], ["O", 0.1992, 0.2329, 0.789], ["O", 0.3153, 0.6399, 0.5036], ["O", 0.5865, 0.6111, 0.8743], ["O", 0.881, 0.74, 0.8186], ["O", 0.2108, 0.4806, 0.8048], ["O", 0.4874, 0.6051, 0.5792], ["O", 0.7525, 0.7762, 0.5593], ["O", 0.0056, 0.8685, 0.6264], ["O", 0.6596, 0.1147, 0.5244], ["Ta", 0.4168, 0.7582, 0.4499], ["O", 0.6232, 0.5427, 0.5138], ["O", 0.2033, 0.9358, 0.5804], ["O", 0.7518, 0.6085, 0.7311], ["O", 0.082, 0.9613, 0.8098], ["Ta", 0.3484, 0.5412, 0.6267], ["O", 0.8931, 0.4916, 0.7718], ["Ta", 0.5852, 0.6952, 0.8232], ["Ta", 0.5272, 0.1958, 0.7159], ["O", 0.937, 0.407, 0.6754], ["O", 0.7955, 0.7933, 0.4673], ["O", 0.1851, 0.8576, 0.3758], ["O", 0.0966, 0.8164, 0.8902], ["Ta", 0.1083, 0.9157, 0.3081], ["Ta", 0.1634, 0.9945, 0.6438], ["Ta", 0.2648, 0.641, 0.8241], ["Ta", 0.9156, 0.9172, 0.8364], ["Ta", 0.851, 0.7858, 0.3946], ["Ta", 0.04, 0.7592, 0.5784], ["O", 0.1363, 0.6193, 0.6999], ["O", 0.3373, 0.8456, 0.8617], ["O", 0.9776, 0.2586, 0.5695], ["O", 0.4354, 0.2786, 0.5225], ["Ta", 0.4341, 0.1857, 0.4321], ["Ta", 0.1986, 0.7815, 0.7252], ["O", 0.4349, 0.8782, 0.5294], ["O", 0.2678, 0.6361, 0.6228], ["O", 0.5876, 0.8287, 0.4681], ["O", 0.3592, 0.7798, 0.7369], ["O", 0.6262, 0.8773, 0.5668], ["O", 0.1645, 0.7101, 0.8001], ["O", 0.0931, 0.742, 0.2791], ["Ta", 0.2298, 0.0967, 0.7747], ["H", 0.0069, 0.9784, 0.2405], ["H", 0.1734, 0.7398, 0.2873], ["H", 0.0205, 0.6659, 0.2903], ["H", 0.6922, 0.9242, 0.3041], ["H", 0.2068, 0.6529, 0.9117], ["H", 0.1428, 0.4078, 0.8942], ["H", 0.4206, 0.8952, 0.8749], ["H", 0.0279, 0.8313, 0.8992]]}, "structure_after_r2scan": {"lattice_angstrom": [[12.271, 0.0, 0.0], [-6.135, 10.627, 0.0], [0.0, 0.0, 27.25]], "sites_fractional": [["Mo", 0.0963, 0.6052, 0.0553], ["Te", 0.7663, 0.2706, 0.9885], ["Te", 0.7652, 0.2699, 0.121], ["Mo", 0.2698, 0.9386, 0.055], ["Te", 0.9318, 0.6035, 0.9878], ["Te", 0.9314, 0.6043, 0.1216], ["Mo", 0.1, 0.1077, 0.0545], ["Te", 0.7657, 0.769, 0.9879], ["Te", 0.7674, 0.772, 0.1207], ["Mo", 0.27, 0.4385, 0.0555], ["Te", 0.9342, 0.1053, 0.9874], ["Te", 0.9328, 0.1027, 0.1211], ["Mo", 0.4311, 0.7677, 0.0553], ["Te", 0.0988, 0.4371, 0.9916], ["Te", 0.0987, 0.4368, 0.1203], ["Mo", 0.4313, 0.2681, 0.0547], ["Te", 0.1018, 0.9392, 0.9901], ["Te", 0.1, 0.938, 0.1195], ["Mo", 0.5993, 0.6058, 0.0551], ["Te", 0.2677, 0.2726, 0.9884], ["Te", 0.267, 0.2706, 0.1213], ["Mo", 0.7704, 0.9382, 0.0535], ["Te", 0.4337, 0.6036, 0.9887], ["Te", 0.434, 0.6052, 0.1223], ["Mo", 0.5988, 0.1056, 0.0543], ["Te", 0.265, 0.7691, 0.99], ["Te", 0.2646, 0.7697, 0.1212], ["Mo", 0.7682, 0.4378, 0.0547], ["Te", 0.4329, 0.104, 0.9878], ["Te", 0.4337, 0.1038, 0.1216], ["Mo", 0.9313, 0.7684, 0.0543], ["Te", 0.5995, 0.4375, 0.9894], ["Te", 0.5993, 0.437, 0.1202], ["Mo", 0.9299, 0.2666, 0.0551], ["Te", 0.5986, 0.9363, 0.9892], ["Te", 0.6023, 0.9379, 0.1191], ["O", 0.2946, 0.8214, 0.4659], ["Ta", 0.0908, 0.2934, 0.8157], ["Ta", 0.3887, 0.9474, 0.3458], ["O", 0.685, 0.2664, 0.7352], ["O", 0.9564, 0.7324, 0.4414], ["Ta", 0.5027, 0.2588, 0.5896], ["Ta", 0.3189, 0.9394, 0.5247], ["O", 0.5459, 0.3643, 0.707], ["Ta", 0.005, 0.2469, 0.5017], ["O", 0.7327, 0.877, 0.831], ["O", 0.1259, 0.4237, 0.493], ["O", 0.412, 0.5033, 0.6832], ["O", 0.0555, 0.9471, 0.2509], ["O", 0.7273, 0.1053, 0.6239], ["O", 0.446, 0.8786, 0.399], ["O", 0.9634, 0.8128, 0.3458], ["Ta", 0.7922, 0.6292, 0.4893], ["O", 0.928, 0.7198, 0.5416], ["O", 0.2555, 0.0438, 0.8503], ["O", 0.3972, 0.4693, 0.4829], ["O", 0.1625, 0.4183, 0.6453], ["Ta", 0.5773, 0.5244, 0.6992], ["O", 0.2507, 0.597, 0.8832], ["Ta", 0.4, 0.4669, 0.4101], ["O", 0.6482, 0.868, 0.2876], ["O", 0.8785, 0.2993, 0.484], ["Ta", 0.8165, 0.0717, 0.6689], ["O", 0.0237, 0.6536, 0.6294], ["O", 0.4341, 0.8332, 0.2104], ["O", 0.125, 0.2114, 0.5355], ["O", 0.7373, 0.6228, 0.4248], ["O", 0.2997, 0.4181, 0.582], ["O", 0.8492, 0.1813, 0.7225], ["O", 0.9672, 0.123, 0.8286], ["O", 0.2401, 0.8833, 0.6773], ["O", 0.2874, 0.9879, 0.3003], ["O", 0.7307, 0.8008, 0.3657], ["Ta", 0.233, 0.8836, 0.8439], ["Ta", 0.7389, 0.3055, 0.5046], ["Ta", 0.871, 0.6363, 0.7655], ["O", 0.3989, 0.071, 0.4796], ["O", 0.4286, 0.1612, 0.6537], ["O", 0.5227, 0.9874, 0.305], ["O", 0.0254, 0.7458, 0.7399], ["O", 0.4731, 0.7074, 0.8171], ["O", 0.0376, 0.2061, 0.4377], ["O", 0.2622, 0.1461, 0.4358], ["Ta", 0.8636, 0.3413, 0.7389], ["O", 0.4758, 0.3639, 0.4201], ["O", 0.5805, 0.5941, 0.7602], ["O", 0.2424, 0.9267, 0.7756], ["O", 0.6958, 0.6463, 0.2768], ["O", 0.4461, 0.1161, 0.3773], ["O", 0.7827, 0.9036, 0.6531], ["O", 0.4854, 0.0267, 0.7227], ["O", 0.086, 0.6187, 0.4579], ["O", 0.2096, 0.1673, 0.6202], ["Ta", 0.0844, 0.532, 0.6422], ["O", 0.6607, 0.9532, 0.7133], ["Ta", 0.132, 0.145, 0.4034], ["O", 0.9822, 0.3423, 0.7864], ["O", 0.987, 0.1457, 0.6474], ["Ta", 0.1571, 0.5835, 0.5127], ["O", 0.9879, 0.9775, 0.4149], ["Ta", 0.461, 0.4605, 0.5434], ["O", 0.0649, 0.5133, 0.5723], ["O", 0.9536, 0.9149, 0.8897], ["Ta", 0.4964, 0.884, 0.6958], ["O", 0.6224, 0.2642, 0.455], ["O", 0.179, 0.7512, 0.5489], ["O", 0.1358, 0.081, 0.3399], ["Ta", 0.7475, 0.8955, 0.5117], ["O", 0.479, 0.9376, 0.6336], ["O", 0.8644, 0.0622, 0.5092], ["O", 0.6679, 0.3192, 0.5706], ["O", 0.4598, 0.6615, 0.2796], ["O", 0.3145, 0.7834, 0.3108], ["Ta", 0.1179, 0.2618, 0.6018], ["O", 0.5078, 0.7431, 0.657], ["Ta", 0.5774, 0.013, 0.5749], ["Ta", 0.1311, 0.7928, 0.4407], ["O", 0.4583, 0.0823, 0.568], ["Ta", 0.6097, 0.6886, 0.3144], ["O", 0.2076, 0.0757, 0.7127], ["Ta", 0.4615, 0.8171, 0.2718], ["O", 0.6682, 0.6382, 0.6469], ["O", 0.8099, 0.487, 0.4966], ["Ta", 0.6588, 0.7686, 0.6169], ["O", 0.1611, 0.911, 0.4894], ["O", 0.2501, 0.3356, 0.3875], ["O", 0.5106, 0.5482, 0.3581], ["O", 0.3982, 0.6332, 0.4196], ["O", 0.1248, 0.34, 0.8808], ["O", 0.4097, 0.1796, 0.7728], ["O", 0.5123, 0.4087, 0.6107], ["O", 0.2004, 0.2343, 0.7907], ["O", 0.3302, 0.6565, 0.5093], ["O", 0.6065, 0.6099, 0.8717], ["O", 0.8197, 0.7341, 0.8048], ["O", 0.2282, 0.4811, 0.7966], ["O", 0.4939, 0.6195, 0.5813], ["O", 0.7633, 0.7924, 0.5618], ["O", 0.0432, 0.8964, 0.6335], ["O", 0.678, 0.1348, 0.529], ["Ta", 0.432, 0.7767, 0.4549], ["O", 0.633, 0.555, 0.5222], ["O", 0.2285, 0.955, 0.5826], ["O", 0.7638, 0.5833, 0.7149], ["O", 0.0474, 0.9717, 0.7894], ["Ta", 0.3556, 0.5598, 0.6304], ["O", 0.8731, 0.4857, 0.7775], ["Ta", 0.6286, 0.6983, 0.8197], ["Ta", 0.5085, 0.1895, 0.7202], ["O", 0.9296, 0.4082, 0.6775], ["O", 0.815, 0.8159, 0.4731], ["O", 0.1966, 0.8698, 0.3798], ["O", 0.0748, 0.7892, 0.8727], ["Ta", 0.1168, 0.9298, 0.311], ["Ta", 0.2079, 0.0262, 0.6468], ["Ta", 0.3, 0.6429, 0.8174], ["Ta", 0.9104, 0.9436, 0.832], ["Ta", 0.8633, 0.8051, 0.4005], ["Ta", 0.0589, 0.7811, 0.5855], ["O", 0.1289, 0.6102, 0.7072], ["O", 0.3713, 0.8669, 0.8675], ["O", 0.9852, 0.2755, 0.5728], ["O", 0.4334, 0.2879, 0.5316], ["Ta", 0.4473, 0.1996, 0.4331], ["Ta", 0.1978, 0.7765, 0.7299], ["O", 0.4543, 0.897, 0.5274], ["O", 0.2682, 0.6494, 0.6304], ["O", 0.605, 0.8461, 0.4704], ["O", 0.3606, 0.7711, 0.739], ["O", 0.6382, 0.8934, 0.5691], ["O", 0.1946, 0.7183, 0.8052], ["O", 0.0995, 0.752, 0.2851], ["Ta", 0.2226, 0.0921, 0.7822], ["H", 0.975, 0.9135, 0.235], ["H", 0.1781, 0.7486, 0.2925], ["H", 0.0263, 0.6738, 0.2943], ["H", 0.7009, 0.9451, 0.3049], ["H", 0.2634, 0.6541, 0.9104], ["H", 0.1631, 0.4272, 0.8928], ["H", 0.4435, 0.9145, 0.8886], ["H", 0.0266, 0.8297, 0.8845]]}, "definitions": "The barrier for holes is the channel's valence edge less the insulator's, and that for electrons is the insulator's conduction edge less the channel's. By our own rule, the glass's valence edge passes over one filled level for every 20 anions, which in oxides usually puts it 0.2 to 0.7 eV under the highest, and with nitrogen can put it further. Its conduction edge passes over up to as many empty levels that are spread over fewer than ten atoms.", "run_times": ["r²SCAN and HSE06 on the channel in our DFT code, 2 runs (3 to 12 atoms): 17 to 235 s each on 16 vCPUs (AMD EPYC, Intel Xeon).", "melt, quench and vibrations of the glass with PET-MAD, 6 runs (98 atoms): 900 to 1,981 s each on 4 vCPUs (AMD EPYC, Intel Xeon).", "r²SCAN relaxation of the glass in our DFT code, 6 runs (98 atoms): 135 to 507 s each on 16 vCPUs (AMD EPYC, Intel Xeon).", "levels of the glass in our DFT code, once with HSE06 and twice with dielectric-dependent PBE0, 6 runs (98 atoms): 205 to 414 s each on 16 vCPUs (AMD EPYC).", "melt and quench of the film with PET-MAD, 16 runs (145 atoms): 1,955 to 2,826 s each on 4 vCPUs (AMD EPYC).", "relaxation of the sheet on the film with PET-MAD and D3, 16 runs (181 atoms): 426 to 715 s each on 4 vCPUs (AMD EPYC).", "r²SCAN+rVV10 relaxation of the stack in our DFT code, 16 runs (181 atoms): 100 to 354 s each on 16 vCPUs (AMD EPYC, Intel Xeon)."]}